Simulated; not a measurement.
{"formula": "CsPuHCl6", "space_group": "P1", "property": "relaxed structure and formation energy", "method": {"name": "r²SCAN+U (U = 1 eV on Pu)", "program": "dft", "known_error": "On 18 oxides and halides of Np and Pu in our tests, each left out of the fit of its elements' energies, it missed measured formation enthalpies by 0.04 eV per atom on average, but, partly against estimated enthalpies, it put some halides 0.05 to 0.27 too low."}, "notes": ["A learned potential took the relaxation's first steps, and DFT finished it. No distortion of lower symmetry was looked for, except any that an order of spins or orbitals brings, so the crystal may be unstable against one.", "The values with spin–orbit coupling rest on a further run, with no atom moved and the spins started along c. All the others leave it out.", "The hull is built from a list of measured and predicted phases of these elements, in the same method. Most of those were relaxed by a learned potential and then loosely by DFT, which in a few left the potential's cell as it was.", "The energies of the metals with a U, and of O₂, F₂ and Cl₂, each have a shift that is fitted to measured formation enthalpies.", "The density takes Pu's mass number as 244.", "A label such as Cl1 counts that element's sites, in the structure's order.", "The formation energy is relative to bcc Cs, Pu's fitted energy, H₂ molecules and Cl₂'s fitted energy.", "Our list of phases has no other structure of this formula, so none was compared.", "The moments on plutonium are the spins alone, without the orbital moment, which opposes the spin and is usually as large or larger. The real moments on plutonium, and their order, may be quite different, or they may vanish.", "Plutonium has no stable isotope, so this crystal is radioactive.", "The formation energy isn't corrected for spin–orbit coupling.", "In our tests on NpO₂ and PuO₂, the gap in r²SCAN+U was 0.9 to 1.4 eV too narrow (against the measured gaps in McCleskey et al., J. Appl. Phys. 113, 013515, 2013).", "r²SCAN+U can choose the wrong magnetic order, or give one to a crystal that really has none."], "caution": "Some of these results are doubtful; see the notes after them.", "values": {"formation_energy_eV_per_atom": -1.78, "energy_above_hull_meV_per_atom": 39, "band_gap_eV": 1.68, "gap_is_direct": true, "least_direct_gap_eV": 1.68, "density_g_per_cm3": 3.26, "volume_Å3_per_atom": 33.47, "magnetic_order": "ferromagnetic", "kind_of_order_is_decided_in_this_method": false, "net_moment_μB_per_formula_unit": 4.0, "band_gap_with_spin_orbit_eV": 1.69, "dimensions_of_bonding": 3, "is_polar": true, "nearest_neighbours_Å": {"H–Cl": 1.35, "Pu–Cl": 2.54, "Cs–Cl": 3.57}, "neighbours": {"Cs": "10 Cl at 3.57 to 3.97 Å", "Pu": "6 Cl at 2.54 to 2.93 Å [PuCl₆ octahedron, uneven bonds, angles 81 to 101°]", "H": "1 Cl at 1.35 Å, facing 1 Cl at 1.93 Å (Cl–H···Cl 178°)", "Cl1, Cl3, Cl4 and Cl6": "1 Pu at 2.54 to 2.57 Å and 2 Cs at 3.57 to 3.84 Å", "Cl2": "1 H at 1.35 Å, 1 Pu at 2.93 Å and 1 Cs at 3.97 Å", "Cl5": "1 H at 1.93 Å (bonded to another atom), 1 Pu at 2.62 Å and 1 Cs at 3.58 Å"}, "lowest_mixture_of_other_formulas": [{"formula": "Cs2PuCl6", "space_group": "P-3m1", "share_of_atoms": 0.5, "formation_energy_eV_per_atom": -2.257, "structure_is_from": "the Materials Project"}, {"formula": "PuCl4", "space_group": "I4_1/a", "share_of_atoms": 0.278, "formation_energy_eV_per_atom": -2.027, "structure_is_by_analogy": true}, {"formula": "HCl", "space_group": "Cmc2_1", "share_of_atoms": 0.222, "formation_energy_eV_per_atom": -0.573, "structure_is_from": "the Materials Project"}], "energy_above_that_mixture_meV_per_atom": 39}, "structure": {"cell": {"a": 6.238, "b": 7.236, "c": 7.494, "alpha": 104.21, "beta": 90.55, "gamma": 112.37}, "sites": [["Cs", "1a", 0, 0, 0], ["Pu", "1a", 0.7733, 0.276, 0.5833], ["H", "1a", 0.3293, 0.5308, 0.5077], ["Cl", "1a", 0.0397, 0.486, 0.889], ["Cl", "1a", 0.1476, 0.5209, 0.4], ["Cl", "1a", 0.4916, 0.035, 0.7489], ["Cl", "1a", 0.5618, 0.1302, 0.2522], ["Cl", "1a", 0.5926, 0.556, 0.6639], ["Cl", "1a", 0.9846, 0.0306, 0.4962]], "relaxed_in": "r²SCAN+U (U = 1 eV on Pu)", "before_relaxation": {"source": "a calculated one from the Alexandria database", "space_group": "P1", "cell": {"a": 6.323, "b": 7.488, "c": 7.513, "alpha": 105.99, "beta": 90.38, "gamma": 109.23}, "sites": [["Cs", "1a", 0, 0, 0], ["Pu", "1a", 0.7763, 0.2895, 0.5947], ["H", "1a", 0.3197, 0.5335, 0.5297], ["Cl", "1a", 0.0298, 0.4779, 0.9029], ["Cl", "1a", 0.1327, 0.5252, 0.4293], ["Cl", "1a", 0.5019, 0.0665, 0.7554], ["Cl", "1a", 0.559, 0.141, 0.269], ["Cl", "1a", 0.5896, 0.5654, 0.6681], ["Cl", "1a", 0.9796, 0.0398, 0.5082]]}}, "notes_on_the_results": {"notes": ["The lowest orders that were compared lie within 1 meV per magnetic atom of each other, so in this method the crystal would order only below about 10 K, if at all, unless other pairs of spins couple more strongly.", "The magnetic order is undecided, since the lowest states are too close to rank with confidence.", "Occupations of the f shells' natural orbitals, out of 1 for each spin, with U = 1 eV on Pu: Pu, majority 0.99 × 4, 0.22, 0.17, 0.06 and minority 0.13, 0.11, 0.08, 0.04 × 2, 0.03, 0.00. These 5f orbitals are found without spin–orbit coupling, which would mix them, so the real states are combinations of them.", "The electrons with a U may settle in several states, and this is the lowest that a search found in this cell.", "The band gap is direct, at the zone-boundary point k = (0, 0.5, −0.5). Both edges of the gap belong to the majority spin. The valence bands are as high at Γ, to within 0.01 eV. The conduction bands are as low at the zone-boundary point k = (0, 0, 0.5), to within 0.01 eV. Here k is in the reciprocal axes of the conventional cell."]}, "run_times": {"relaxation_and_ground_state": ["The learned potential PET-OMat, first guess at the structure, which DFT may not use (9 atoms): 9 s on 4 vCPUs (AMD EPYC).", "r²SCAN+U single point, 10 runs (9 atoms, spin-polarised): from 23 s (18 k-points, light settings) to 3.0 min (36 k-points) on 4 vCPUs (Intel Xeon), summing to 13 min.", "r²SCAN+U single point, 10 runs (spin-polarised): from 21 s (18 atoms, 18 k-points, light settings) to 2.2 min (18 atoms, 72 k-points) on 16 vCPUs (Intel Xeon), summing to 9.1 min.", "r²SCAN+U search for the lowest filling of the orbitals, 2 runs (9 atoms, 8 k-points, spin-polarised, light settings): 38 to 59 s each on 4 vCPUs (Intel Xeon).", "r²SCAN+U relaxation (9 atoms, 36 k-points, spin-polarised, 15 steps): 8.0 min on 16 vCPUs (Intel Xeon).", "r²SCAN+U single point with band energies, 2 runs (9 atoms, 144 k-points, spin-polarised): 92 s (bands at 39 k-points) and 2.5 min (bands at 155 k-points) on 16 vCPUs (Intel Xeon).", "r²SCAN+U single point with band energies (9 atoms, 24 k-points, bands at 18 k-points, spin-polarised): 88 s on 4 vCPUs (Intel Xeon).", "r²SCAN+U+SOC single point with band energies (9 atoms, 24 k-points, bands at 18 k-points): 1.8 min on 16 vCPUs (Intel Xeon).", "Together these used 7.2 vCPU-hours."]}}